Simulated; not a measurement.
{"formula": "Ba2Au6SnSb", "space_group": "C2/m", "property": "Bader charges", "method": {"name": "r²SCAN, with Bader's analysis of the density", "program": "our DFT code", "known_error": "In our tests on over 100 crystals, our DFT code's and VASP's mean charges of an element differed by 0.01 e in the median, and by about 0.3 e at most, in perchlorates, where our DFT code's match a calculation with all the electrons."}, "notes": ["Sites are numbered by element in the order of the structure's list, and are given only where an element's atoms differ by 0.05 e or more.", "A Bader charge is not an oxidation state: in a salt it's usually smaller, and in an alloy it also counts how the atoms share the space.", "Our own script averages the atoms' charges, and gives any maximum of the density on a bond between two like atoms of a non-metal or metalloid to those atoms.", "Electrons between the atoms, as in an electride, count as an atom's unless the density has a maximum there.", "The values leave out spin–orbit coupling."], "values": {"mean_charges_e": {"Ba": 1.41, "Au": -0.57, "Sn": 0.48, "Sb": 0.11}, "charges_of_unlike_sites_e": {"Au1": -0.52, "Au2": -0.59}, "mean_basin_volumes_Å3": {"Ba": 27.9, "Au": 26.8, "Sn": 23.7, "Sb": 27.4}}, "structure": {"cell": {"a": 13.634, "b": 5.712, "c": 9.476, "beta": 133.52}, "sites": [["Ba", "4i", 0.2449, 0, 0.708], ["Au", "4i", 0.2495, 0, 0.0963], ["Au", "8j", 0.0047, 0.2521, 0.7604], ["Sn", "2a", 0, 0, 0], ["Sb", "2d", 0, 0.5, 0.5]], "relaxed_in": "r²SCAN", "starting_structure": "a calculated one from the Alexandria database"}, "ground_state": {"method": "r²SCAN", "program": "our DFT code", "energy_above_hull_meV_per_atom": 115, "magnetic_order": "none"}, "run_times": {"this_property": ["Our DFT code, r²SCAN single point with Bader charges (10 atoms, 360 k-points): 31 s on 16 vCPUs (Intel Xeon)."]}}